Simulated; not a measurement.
{"formula": "Ca2Ag5Ga2", "space_group": "P4/mmm", "property": "orbital make-up of the electronic states", "method": {"name": "r²SCAN, with Löwdin's projections of the states", "program": "our DFT code", "known_error": "In our tests on 61 crystals, our DFT code and VASP agreed within 0.05 eV on a centre and 1 point on a share nine times in ten, but another choice of orbitals often changes a share by 10 to 60% of itself, and typically moves a centre by 0.1 eV, or by 0.3 for an early metal's d and 0.7 for a metal's p."}, "notes": ["Our DFT code projects the states on free atoms' orbitals, made orthogonal by Löwdin's method, and our own script averages over energy, so counts and shares are approximate.", "A shell's centre is the mean energy of the middle 80% of its filled states, over all its element's atoms, and its marks are the means around their 10% and 90% points. Its count includes its share of the bonds, so a formally empty shell has one too.", "Energies are from the Fermi level, and states are counted down to −12 eV, or −17 for Ga 4s and Ga 4p. A shell may have gaps between its marks, so its centre is a mean and needn't be a level. Weight in a distant band can pull a mark far out, and the centre too.", "Densities of states are of both spins, and are converged to about 5%, except beside narrow peaks and in dips. Those at the Fermi level are averaged over about 0.1 eV, so beside a steep edge they take in its tail.", "The rest of the states lies in shells that aren't named, such as most elements' outer s, or in no orbital, as between the atoms. Most metals' empty p shells aren't projected on, so their neighbours' counts and shares take in part of that weight.", "The empty d shell of Ca is projected on for the shares, and not for the counts.", "The d shell of Ca is wide enough to take in part of the neighbours' states, so its weight at the Fermi level can be too high."], "structure": {"cell": {"a": 4.437, "c": 9.371}, "sites": [["Ca", "1a", 0, 0, 0], ["Ca", "1b", 0, 0, 0.5], ["Ag", "1c", 0.5, 0.5, 0], ["Ag", "4i", 0, 0.5, 0.2226], ["Ga", "2h", 0.5, 0.5, 0.3665]], "relaxed_in": "r²SCAN", "starting_structure": "a calculated one from the Alexandria database"}, "values": {"filled_shells": {"Ag 4d": {"electrons_per_atom": 9.8, "centre_eV": -5.16, "lower_mark_eV": -5.9, "upper_mark_eV": -4.3}, "Ga 4s": {"electrons_per_atom": 1.4, "centre_eV": -6.7, "lower_mark_eV": -8.7, "upper_mark_eV": -1.6}, "Ga 4p": {"electrons_per_atom": 2.8, "centre_eV": -2.69, "lower_mark_eV": -6.2, "upper_mark_eV": -0.4}}, "states_at_the_fermi_level_per_eV_per_atom": 0.45, "mean_states_per_eV_per_atom_in_ranges_from_the_fermi_level": {"−1.5 to 0 eV": 0.35, "−0.3 to 0 eV": 0.42, "0 to 0.3 eV": 0.46, "0 to 1.5 eV": 0.39}, "shares_at_the_fermi_level_percent": {"Ga 4p": 33, "Ca 3d": 21, "Ag 4d": 7, "Ga 4s": 5, "the rest": 34}, "states_at_the_fermi_level_per_eV_per_atom_of_its_element": {"Ca 3d": 0.43, "Ag 4d": 0.054, "Ga 4s": 0.096, "Ga 4p": 0.67}}, "ground_state": {"method": "r²SCAN", "program": "our DFT code", "energy_above_hull_meV_per_atom": 81, "magnetic_order": "none"}, "notes_on_the_results": {"notes": ["Within 1.5 eV of the Fermi level the density of states, per eV and atom and averaged over about 0.1 eV, is highest (0.47) at +0.20 eV. Within 1.5 eV of the Fermi level it is lowest (0.30) at +0.60 eV."]}, "run_times": {"this_property": ["Our DFT code, r²SCAN single point with density of states, 2 runs (9 atoms, 256 k-points, 1,575-point k-mesh for the density of states): 15 to 22 s each on 16 vCPUs (AMD EPYC).", "Of these, the runs added for the analysis of the shells (methods run: r²SCAN) used 5.9 vCPU-minutes.", "Of these, the runs added for the analysis of the Fermi level (methods run: r²SCAN) used 4.0 vCPU-minutes.", "A calculation may also rest on runs that weren't added for it."]}}